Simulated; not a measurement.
{"formula": "ZrFe4Zn8", "space_group": "I4/mmm", "property": "magnetic ground state among collinear orders", "method": {"name": "r²SCAN", "program": "dft", "known_error": "On metals of V to Ni other than oxides and halides in our tests, it told rightly whether a magnet has a net moment or is an antiferromagnet in 82 of 96, made strong magnets' net moments 14% too large on average, and gave moments to 13 of 22 that have no magnetic order. Its competing phases and elements may have used any of our builds. Put on one zero, their energies agreed within 0.13 meV per atom in nine of ten, but about one magnetic run in fifty ended in another state."}, "notes": ["The moments are spins alone, and a site's is that within a sphere whose radius is about 0.4 of its atom's shortest bond.", "r²SCAN puts the magnetic metals Cr, Fe and Co too low in energy beside many of their compounds, so one that has been made can seem unstable, most of all where that element is among its competing phases.", "Plain r²SCAN's moments in the antiferromagnetic metals that we tested were about right where the measured ones are large, but 1 to 2 μB too high where those are about 2 μB or less. Plain r²SCAN also gives moments, small or large, to many metals that have no magnetic order."], "caution": "Some of these results are doubtful; see the notes after them.", "structure": {"cell": {"a": 8.56, "c": 5.004}, "sites": [["Zr", "2a", 0, 0, 0], ["Fe", "8f", 0.25, 0.25, 0.25], ["Zn", "8i", 0.3404, 0, 0], ["Zn", "8j", 0.2815, 0.5, 0]], "relaxed_in": "r²SCAN", "starting_structure": "a calculated one from the Alexandria database"}, "values": {"magnetic_order": "antiferromagnetic", "kind_of_order_is_decided_in_this_method": true, "net_moment_μB_per_formula_unit": 0.0, "site_moments_μB": {"Fe": [2.68, -2.68]}, "list_of_orders": [{"order": "the ground state's order (spins opposed in none of the Fe–Fe pairs at 2.47 Å, all at 4.31 Å, none at 4.93 Å and all at 4.97 Å)", "energy_meV_per_magnetic_atom": -61}, {"order": "spins opposed in none of the Fe–Fe pairs at 2.47 Å, half at 4.31 Å, none at 4.93 Å and half at 4.97 Å", "energy_meV_per_magnetic_atom": -54}, {"order": "parallel spins", "energy_meV_per_magnetic_atom": 0}, {"order": "spins opposed in half of the Fe–Fe pairs at 2.47 Å, half at 4.31 Å, all at 4.93 Å and half at 4.97 Å", "energy_meV_per_magnetic_atom": 42}, {"order": "spins opposed in all of the Fe–Fe pairs at 2.47 Å, none at 4.31 Å, none at 4.93 Å and all at 4.97 Å", "energy_meV_per_magnetic_atom": 183}]}, "ground_state": {"method": "r²SCAN", "program": "dft", "energy_above_hull_meV_per_atom": 97}, "notes_on_the_results": {"notes": ["By their coarse meshes of k-points, the list's energies can be several meV off.", "Spins are parallel out to 2.50 Å, and opposed in all of the Fe–Fe pairs at 4.28 Å and in all at 4.96 Å. The spins form alternating (110) layers, 3.0 Å apart.", "This is the lowest state found from ten collinear starts. The list's distances and energies, per Fe, are from rougher runs with fewer k-points, on the structure relaxed from parallel spins. With the two compared states relaxed and with the full k-points, this state lies 68 meV per Fe below parallel spins. The list leaves out further states, from +69 up."]}}